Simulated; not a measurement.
{"series": "Zr in place of Al at the grain boundaries of NiAl (CsCl type)", "what_changes": "the boundary", "about": "These values are gathered from the members' own records, and the series may have further members that aren't given here. A pair of members is compared in the methods that have both. The methods disagree on it if two put it in opposite orders, each by more than any stated margin, and it's otherwise too close to tell if one is within that margin. Signs are counted likewise. A percentage is null where the mean size is within the margin. Agreement between methods doesn't show that they're right.", "quantities": [{"quantity": "segregation energy, in eV: the guest's lowest form at the boundary less its lowest in the bulk, so negative where it's bound", "methods_and_checks": ["r²SCAN relaxations, from a learned potential's search, with the other methods as single points on those structures, scaled to their own lattices. They're at 0 K, with one guest in a small periodic cell. A guest is kept to its named sort of site, in the bulk too, though it may prefer another. In our tests on 6 cases in conducting compounds, twice the area moved the lowest segregation energy by 0.03 eV on average (3% of the mean size, and at most 0.05 eV), and the change in the work of separation by 0.02 eV on average (2% of the mean size, and at most 0.03 eV). Harder searches on other potentials found a form over 0.05 eV lower, in the bulk or at the boundary, in 1 of 20 random cases, and on the faces in 1 of 20. The wider cells were of NiAl, RuAl and TiN, the searches were in those, ZrN and TaN, and neither had a silicide or an antisite. Too few measurements could be compared to pass or fail our segregation energies in conducting compounds. Against the only one, a loosely measured free energy in NiAl, r²SCAN bound the guest too strongly, by 438% of the measured size."], "members": [{"member": "Σ3 (112)[1-10] symmetric tilt boundary", "r²SCAN": -0.18, "PBEsol": -0.14, "RPBE": -0.14}, {"member": "Σ3 (111)[1-10] symmetric tilt boundary", "r²SCAN": -1.05, "PBEsol": -0.93, "RPBE": -0.89}, {"member": "Σ5 (210)[001] symmetric tilt boundary", "r²SCAN": -1.47, "PBEsol": -1.29, "RPBE": -1.25}, {"member": "Σ9 (221)[1-10] symmetric tilt boundary", "r²SCAN": -1.17, "PBEsol": -1.03, "RPBE": -0.97}, {"member": "Σ5 (310)[001] symmetric tilt boundary", "r²SCAN": -0.99, "PBEsol": -0.89, "RPBE": -0.82}], "agreement": {"margin": 0.05, "all methods": {"on_each_member's_sign": {"agree": 5, "disagree": 0}, "on_each_pair's_order": {"agree": 9, "disagree": 0, "too_close_to_tell": 1}}, "PBEsol against r²SCAN": {"on_each_member's_sign": {"agree": 5, "disagree": 0}, "on_each_pair's_order": {"agree": 9, "disagree": 0, "too_close_to_tell": 1}, "mean_difference": 0.116, "mean_absolute_difference_as_percent_of_the_mean_size": 11.9, "mean_absolute_difference_in_changes_between_members_as_percent_of_their_mean_size": 11.6}, "RPBE against r²SCAN": {"on_each_member's_sign": {"agree": 5, "disagree": 0}, "on_each_pair's_order": {"agree": 10, "disagree": 0}, "mean_difference": 0.158, "mean_absolute_difference_as_percent_of_the_mean_size": 16.3, "mean_absolute_difference_in_changes_between_members_as_percent_of_their_mean_size": 14.5}}}, {"quantity": "change in the ideal work of separation, in eV for each guest, when the boundary is parted into two free faces, with the guest in its lowest form on or just under either face", "methods_and_checks": ["r²SCAN relaxations, from a learned potential's search, with the other methods as single points on those structures, scaled to their own lattices. They're at 0 K, with one guest in a small periodic cell. A guest is kept to its named sort of site, in the bulk too, though it may prefer another. In our tests on 6 cases in conducting compounds, twice the area moved the lowest segregation energy by 0.03 eV on average (3% of the mean size, and at most 0.05 eV), and the change in the work of separation by 0.02 eV on average (2% of the mean size, and at most 0.03 eV). Harder searches on other potentials found a form over 0.05 eV lower, in the bulk or at the boundary, in 1 of 20 random cases, and on the faces in 1 of 20. The wider cells were of NiAl, RuAl and TiN, the searches were in those, ZrN and TaN, and neither had a silicide or an antisite. Too few measurements could be compared to pass or fail our changes to cohesion in conducting compounds. r²SCAN had the right sign for 0 of 2 guests that mechanical tests find to strengthen NiAl's boundaries, or for 2 of 2 with the guest left where the cut finds it. No other compound was checked."], "members": [{"member": "Σ3 (112)[1-10] symmetric tilt boundary", "r²SCAN": -0.67, "PBEsol": -0.57, "RPBE": -0.51}, {"member": "Σ3 (111)[1-10] symmetric tilt boundary", "note": "So its faces are metastable, and the value of a guest that disturbs them is unsure by up to about 0.7 eV.", "r²SCAN": -0.19, "PBEsol": -0.01, "RPBE": 0.01}, {"member": "Σ5 (210)[001] symmetric tilt boundary", "note": "In r²SCAN, on the faces, the cell without the guest is magnetic, which may be an artefact.", "r²SCAN": 0.39, "PBEsol": 0.38, "RPBE": 0.45}, {"member": "Σ9 (221)[1-10] symmetric tilt boundary", "r²SCAN": -0.04, "PBEsol": -0.01, "RPBE": 0.0}, {"member": "Σ5 (310)[001] symmetric tilt boundary", "note": "In r²SCAN, on the faces, the cell without the guest is magnetic, which may be an artefact.", "r²SCAN": -0.03, "PBEsol": 0.04, "RPBE": 0.06}], "agreement": {"margin": 0.05, "all methods": {"on_each_member's_sign": {"agree": 2, "disagree": 0, "too_close_to_tell": 3}, "on_each_pair's_order": {"agree": 7, "disagree": 0, "too_close_to_tell": 3}}, "PBEsol against r²SCAN": {"on_each_member's_sign": {"agree": 2, "disagree": 0, "too_close_to_tell": 3}, "on_each_pair's_order": {"agree": 7, "disagree": 0, "too_close_to_tell": 3}, "mean_difference": 0.074, "mean_absolute_difference_as_percent_of_the_mean_size": 29.5, "mean_absolute_difference_in_changes_between_members_as_percent_of_their_mean_size": 19.7}, "RPBE against r²SCAN": {"on_each_member's_sign": {"agree": 2, "disagree": 0, "too_close_to_tell": 3}, "on_each_pair's_order": {"agree": 7, "disagree": 0, "too_close_to_tell": 3}, "mean_difference": 0.11, "mean_absolute_difference_as_percent_of_the_mean_size": 41.7, "mean_absolute_difference_in_changes_between_members_as_percent_of_their_mean_size": 18.4}}}]}